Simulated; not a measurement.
{"formula": "Ba2BiVO6", "space_group": "Cmc2_1", "property": "Bader charges", "method": {"name": "r²SCAN, with Bader's analysis of the density", "program": "our DFT code", "known_error": "In our tests on over 100 crystals, our DFT code's and VASP's mean charges of an element differed by 0.01 e in the median, and by about 0.3 e at most, in perchlorates, where our DFT code's match a calculation with all the electrons."}, "notes": ["Sites are numbered by element in the order of the structure's list, and are given only where an element's atoms differ by 0.05 e or more.", "A Bader charge is not an oxidation state: in a salt it's usually smaller, and in an alloy it also counts how the atoms share the space.", "Our own script averages the atoms' charges, and gives any maximum of the density on a bond between two like atoms of a non-metal or metalloid to those atoms.", "The values leave out spin–orbit coupling.", "The remaining notes are on the crystal's structure and ground state.", "With spin–orbit coupling a gap in r²SCAN is usually too narrow, so it needn't be nearer the real one than the gap without."], "values": {"mean_charges_e": {"Ba": 1.63, "Bi": 1.84, "V": 2.22, "O": -1.22}, "charges_of_unlike_sites_e": {"O1": -1.17, "O2": -1.18, "O3": -1.3, "O4": -1.17}, "mean_basin_volumes_Å3": {"Ba": 25.4, "Bi": 23.6, "V": 7.8, "O": 17.7}}, "structure": {"cell": {"a": 10.048, "b": 12.805, "c": 5.86}, "sites": [["Ba", "8b", 0.1977, 0.1117, 0], ["Bi", "4a", 0, 0.4232, 0.0227], ["V", "4a", 0, 0.1873, 0.4526], ["O", "4a", 0, 0.062, 0.3463], ["O", "4a", 0, 0.1909, 0.7442], ["O", "8b", 0.1338, 0.4943, 0.7621], ["O", "8b", 0.139, 0.2454, 0.3405]], "relaxed_in": "r²SCAN", "starting_structure": "a calculated one from the Open Quantum Materials Database"}, "ground_state": {"method": "r²SCAN", "program": "our DFT code", "energy_above_hull_meV_per_atom": 44, "magnetic_order": "none"}, "notes_on_the_results": {"notes": ["The remaining notes are on the crystal's structure and ground state.", "Without spin–orbit coupling, a wide gap in r²SCAN of an oxide of Bi is typically within about 10% of the measured edge of absorption."]}, "run_times": {"this_property": ["Our DFT code, r²SCAN single point with Bader charges (20 atoms, 120 k-points): 43 s on 4 vCPUs (AMD EPYC)."]}}